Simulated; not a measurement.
{"formula": "Ca3Ag2Ga7", "space_group": "R-3m", "property": "electric field gradients and quadrupole couplings", "method": {"name": "r²SCAN", "program": "dft", "known_error": "In our tests on 74 crystals, 83 quadrupole couplings of various elements lay typically 10% from the measured ones, and within 25% four times in five, though small ones can be far off."}, "notes": ["The gradients are for atoms at rest. Vzz is the tensor's principal value of largest size. A coupling is the size of eQVzz/h, for the isotope's tabulated quadrupole moment Q (Stone, IAEA, INDC(NDS)-0833, 2021). A site's number counts its element's sites in the structure's order."], "caution": "Some of these results are doubtful; see the notes after them.", "values": {"sites": {"Ca1": {"Vzz_1e21_V_per_m2": 1.82, "asymmetry": 0.0, "isotope": "43Ca", "quadrupole_coupling_size_MHz": 1.8, "highest_NQR_line_MHz": 0.385}, "Ca2": {"Vzz_1e21_V_per_m2": 0.07, "asymmetry": 0.0, "isotope": "43Ca", "quadrupole_coupling_size_MHz": 0.067, "highest_NQR_line_MHz": 0.014}, "Ag": {"Vzz_1e21_V_per_m2": -3.02, "asymmetry": 0.0}, "Ga1": {"Vzz_1e21_V_per_m2": 2.25, "asymmetry": 0.0, "Vzz_axis": "along c", "isotope": "69Ga", "quadrupole_coupling_size_MHz": 9.31, "highest_NQR_line_MHz": 4.66}, "Ga2": {"Vzz_1e21_V_per_m2": 3.32, "asymmetry": 0.52, "Vzz_axis": "at 32° to its shortest bond (to Ga)", "isotope": "69Ga", "quadrupole_coupling_size_MHz": 13.7, "highest_NQR_line_MHz": 7.17}}}, "structure": {"cell": {"a": 5.553, "c": 26.549}, "sites": [["Ca", "3a", 0, 0, 0], ["Ca", "6c", 0, 0, 0.1424], ["Ag", "6c", 0, 0, 0.3371], ["Ga", "3b", 0, 0, 0.5], ["Ga", "18h", 0.1614, 0.8386, 0.2498]], "relaxed_in": "r²SCAN", "starting_structure": "a calculated one from the Alexandria database"}, "ground_state": {"method": "r²SCAN", "program": "dft", "energy_above_hull_meV_per_atom": 79, "magnetic_order": "none"}, "notes_on_the_results": {"notes": ["At Ga1, a coarser mesh of k-points changes the gradient by 7%.", "At Ga2, a coarser mesh of k-points changes the gradient by 6%.", "By Löwdin's projections, Ga1's p orbital along the axis of Vzz holds 0.64 electrons, and the two across it 0.77 each on average; Ga2's p orbital along the axis of Vzz holds 0.66 electrons, and the two across it 0.86 each on average. These counts move charge from anions to cations, so they compare only between sites with like neighbours, and to about 0.03 electron. In our tests an imbalance of under 0.2 electron followed the gradient poorly.", "At Ca1, Ca2 and Ag, a coarser mesh of k-points may change the gradient by up to a quarter, or by 0.04 × 10²¹ V/m² where it is small."]}, "run_times": {"this_property": ["r²SCAN single point with electric field gradients (12 atoms, 864 k-points): 14 s on 16 vCPUs (AMD EPYC).", "r²SCAN single point with electric field gradients (12 atoms, 392 k-points): 16 s on 4 vCPUs (AMD EPYC).", "r²SCAN single point (12 atoms, 392 k-points): 34 s on 4 vCPUs (AMD EPYC).", "Together these used 7.1 vCPU-minutes."]}}